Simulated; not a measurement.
{"formula": "AgMgVO4", "space_group": "I-4", "property": "relaxed structure and formation energy", "method": {"name": "r²SCAN", "program": "dft", "known_error": "On oxides and halides in our tests, it missed measured formation enthalpies by 0.07 eV per atom and volumes by 1% on average. Its competing phases and elements may have used any of our builds. Put on one zero, their energies agreed within 0.13 meV per atom in nine of ten, but about one magnetic run in fifty ended in another state."}, "notes": ["A learned potential took the relaxation's first steps, and DFT finished it. No distortion of lower symmetry was looked for, except any that an order of spins or orbitals brings, so the crystal may be unstable against one.", "The hull is built from a list of measured and predicted phases of these elements, in the same method. Most of those were relaxed by a learned potential and then loosely by DFT, which in a few left the potential's cell as it was.", "In our tests the cohesive energies of 22 transition metals missed by 0.4 eV per atom on average, and a compound carries its elements' errors in proportion.", "The formation energy is relative to fcc Ag, hcp Mg, bcc V and O₂ molecules.", "r²SCAN puts Cu's and Ag's filled d levels too high, so such a compound's gap is typically 0.8 to 1.5 eV too narrow, and can close."], "values": {"formation_energy_eV_per_atom": -2.177, "energy_above_hull_meV_per_atom": 62, "cohesive_energy_eV_per_atom": 5.12, "band_gap_eV": 2.84, "gap_is_direct": false, "least_direct_gap_eV": 2.88, "density_g_per_cm3": 3.8, "volume_Å3_per_atom": 15.44, "magnetic_order": "none", "dimensions_of_bonding": 3, "is_polar": false, "nearest_neighbours_Å": {"V–O": 1.71, "Mg–O": 1.95, "Ag–O": 2.35}, "neighbours": {"Ag": "4 O at 2.35 Å [AgO₄ tetrahedron, angles 102 to 126°]", "Mg": "4 O at 1.95 Å [MgO₄ tetrahedron, angles 107 to 114°]", "V": "4 O at 1.71 Å [VO₄ tetrahedron]", "O": "1 V at 1.71 Å, 1 Mg at 1.95 Å and 1 Ag at 2.35 Å"}, "shortest_distances_of_other_pairs_Å": {"Ag–V": 3.29, "Mg–V": 3.29, "Ag–Mg": 3.63}, "lowest_mixture_of_other_formulas": [{"formula": "Mg3V2O8", "space_group": "Cmce", "share_of_atoms": 0.619, "formation_energy_eV_per_atom": -2.839, "structure_is_from": "the Materials Project"}, {"formula": "Ag3VO4", "space_group": "C2/c", "share_of_atoms": 0.381, "formation_energy_eV_per_atom": -1.264, "structure_is_from": "the Materials Project"}], "energy_above_that_mixture_meV_per_atom": 62}, "structure": {"cell": {"a": 5.138, "c": 8.189}, "sites": [["Ag", "2a", 0, 0, 0], ["Mg", "2b", 0, 0, 0.5], ["V", "2c", 0, 0.5, 0.25], ["O", "8g", 0.157, 0.2772, 0.3706]], "relaxed_in": "r²SCAN", "before_relaxation": {"source": "a calculated one from the Alexandria database", "space_group": "I-4", "cell": {"a": 5.214, "c": 8.355}, "sites": [["Ag", "2a", 0, 0, 0], ["Mg", "2b", 0, 0, 0.5], ["V", "2c", 0, 0.5, 0.25], ["O", "8g", 0.1562, 0.2762, 0.3713]]}}, "notes_on_the_results": {"notes": ["Through its 4 O, Ag shares corners with 4 Mg and 4 V. Through its 4 O, Mg shares corners with 4 Ag and 4 V. Through its 4 O, V shares corners with 4 Ag and 4 Mg.", "Another structure of this formula, one from the Materials Project in space group Pnma, lies 51 meV per atom below the crystal. That structure has a formation energy of −2.227 eV per atom and 12.0 Å³ per atom, and is listed with 28 atoms in its primitive cell. On its own mesh of k-points, that structure's gap is 2.6 eV in r²SCAN. The Materials Project or the COD lists a sample in that space group.", "No moments survive from a start with parallel spins.", "The band gap is indirect, from a point near k = (0.27, 0.18, 1) to the zone-boundary point k = (0, 0, 1). The least direct gap lies at the zone-boundary point k = (0, 0, 1). Here k is in the reciprocal axes of the conventional cell."]}, "run_times": {"relaxation_and_ground_state": ["The learned potential PET-OMat, first guess at the structure, which DFT may not use (7 atoms): 10 s on 4 vCPUs (Intel Xeon).", "r²SCAN single point, 2 runs (7 atoms): 11 s (75 k-points, spin-polarised) and 13 s (400 k-points) on 4 vCPUs.", "r²SCAN relaxation (7 atoms, 75 k-points, 5 steps): 7 s on 4 vCPUs (AMD EPYC).", "r²SCAN single point with band energies, 2 runs (7 atoms, 5×5×5 k-mesh): 7 s (bands at 79 k-points) and 8 s (bands at 46 k-points) on 4 vCPUs (AMD EPYC).", "Together these used 3.7 vCPU-minutes."]}}